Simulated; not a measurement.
{"formula": "Sc4Rh2Pt3", "space_group": "C2/m", "property": "relaxed structure and formation energy", "method": {"name": "r²SCAN", "program": "our DFT code", "known_error": "On alloys and other crystals with few anions or none in our tests, it missed measured formation enthalpies by 0.05 eV per atom and volumes by 1.5% on average. Its competing phases and elements may have used any of our builds. Put on one zero, their energies agreed within 0.13 meV per atom in nine of ten, but about one magnetic run in fifty ended in another state."}, "notes": ["A learned potential took the relaxation's first steps, and DFT finished it. No distortion of lower symmetry was looked for, except any that an order of spins or orbitals brings, so the crystal may be unstable against one.", "The values with spin–orbit coupling rest on a further run, with no atom moved. All the others leave it out. In our tests on six compounds, our DFT code and VASP differed by 0.01 eV per atom on average in the coupling's effect on the formation energy.", "The hull is built from a list of measured and predicted phases of these elements, in the same method. Most of those were relaxed by a learned potential and then loosely by DFT, which in a few left the potential's cell as it was.", "In our tests the cohesive energies of 22 transition metals missed by 0.4 eV per atom on average, and a compound carries its elements' errors in proportion.", "The states at the Fermi level are averaged over about 0.1 eV.", "A label such as Sc1 counts that element's sites, in the structure's order.", "The formation energy is relative to hcp Sc (ferromagnetic in r²SCAN, unlike the real metal; the moments lower that metal by about 40 meV per Sc atom), fcc Rh and fcc Pt.", "Our list of phases has no other structure of this formula, so none was compared."], "structure": {"cell": {"a": 8.558, "b": 4.161, "c": 8.609, "beta": 97.83}, "sites": [["Sc", "4i", 0.0337, 0, 0.337], ["Sc", "4i", 0.3387, 0, 0.1143], ["Rh", "4i", 0.3198, 0, 0.7851], ["Pt", "2a", 0, 0, 0], ["Pt", "4i", 0.343, 0, 0.4307]], "relaxed_in": "r²SCAN", "before_relaxation": {"source": "a calculated one from the Alexandria database", "space_group": "C2/m", "cell": {"a": 8.598, "b": 4.193, "c": 8.656, "beta": 97.82}, "sites": [["Sc", "4i", 0.0328, 0, 0.3369], ["Sc", "4i", 0.3388, 0, 0.1144], ["Rh", "4i", 0.32, 0, 0.7852], ["Pt", "2a", 0, 0, 0], ["Pt", "4i", 0.3428, 0, 0.4318]]}}, "values": {"formation_energy_eV_per_atom": -1.091, "energy_above_hull_meV_per_atom": 86, "cohesive_energy_eV_per_atom": 5.98, "band_gap_eV": 0.0, "states_at_fermi_level_per_eV_per_atom": 0.4, "unenhanced_sommerfeld_coefficient_mJ_per_K2_per_mol_of_atoms": 0.94, "density_g_per_cm3": 10.62, "volume_Å3_per_atom": 16.87, "magnetic_order": "none", "formation_energy_with_spin_orbit_eV_per_atom": -1.073, "band_gap_with_spin_orbit_eV": 0.0, "states_at_fermi_level_with_spin_orbit_per_eV_per_atom": 0.41, "dimensions_of_bonding": 3, "is_polar": false, "nearest_neighbours_Å": {"Sc–Pt": 2.66, "Sc–Rh": 2.69}, "neighbours": {"Sc1": "6 Pt at 2.66 to 2.98 Å, 3 Rh (2 at 2.71 and 1 at 3.06 Å) and 4 Sc (1 at 2.94, 2 at 3.15 and 1 at 3.44 Å)", "Sc2": "4 Rh (2 at 2.69, 1 at 2.82 and 1 at 2.93 Å), 4 Pt (1 at 2.72, 2 at 2.75 and 1 at 2.93 Å) and 5 Sc (2 at 3.11, 2 at 3.15 and 1 at 3.44 Å)", "Rh": "7 Sc at 2.69 to 3.06 Å and 5 Pt (2 at 3.00, 2 at 3.06 and 1 at 3.08 Å)", "Pt1": "8 Sc (4 at 2.75, 2 at 2.88 and 2 at 2.93 Å) and 4 Rh at 3.06 Å", "Pt2": "6 Sc at 2.66 to 2.98 Å, 3 Pt (1 at 2.79 and 2 at 2.97 Å) and 3 Rh (2 at 3.00 and 1 at 3.08 Å) [cuboctahedron]"}, "lowest_mixture_of_other_formulas": [{"formula": "ScRh", "space_group": "Pm-3m", "share_of_atoms": 0.444, "formation_energy_eV_per_atom": -1.075, "structure_is_from": "the Materials Project"}, {"formula": "ScPt2", "space_group": "I4_1/amd", "share_of_atoms": 0.333, "formation_energy_eV_per_atom": -1.218, "structure_is_from": "Alexandria"}, {"formula": "ScPt", "space_group": "Cmcm", "share_of_atoms": 0.222, "formation_energy_eV_per_atom": -1.32, "structure_is_from": "OQMD"}], "energy_above_that_mixture_meV_per_atom": 86}, "notes_on_the_results": {"notes": ["The ScPt in the mixture lies 15 meV per atom below a measured form, which is in space group Pm-3m (COD 1523662).", "No lower state came from starting with parallel or opposed spins."]}, "run_times": {"relaxation_and_ground_state": ["The learned potential PET-MAD, first guess at the structure, which DFT may not use (9 atoms): 11 s on 4 vCPUs (AMD EPYC).", "Our DFT code, r²SCAN single point, 4 runs (9 atoms): from 7 s (240 k-points, light settings) to 15 s (72 k-points, spin-polarised) on 4 vCPUs, summing to 45 s.", "Our DFT code, r²SCAN single point, 9 runs: from 9 s (9 atoms, 588 k-points) to 49 s (18 atoms, 120 k-points, spin-polarised, light settings) on 16 vCPUs, summing to 2.8 min.", "Our DFT code, r²SCAN relaxation, 3 runs (9 atoms): from 8 s (288 k-points, 5 steps) to 18 s (288 k-points, 8 steps) on 16 vCPUs, summing to 43 s.", "Our DFT code, r²SCAN single point with band energies (9 atoms, 300 k-points, bands at 390 k-points): 15 s on 16 vCPUs (AMD EPYC).", "Our DFT code, r²SCAN single point with density of states (9 atoms, 144 k-points, 1,152-point k-mesh for the density of states): 10 s on 16 vCPUs (AMD EPYC).", "Our DFT code, r²SCAN+SOC single point with density of states (9 atoms, 144 k-points, 1,152-point k-mesh for the density of states): 34 s on 16 vCPUs (AMD EPYC).", "Together these used 75 vCPU-minutes."]}}